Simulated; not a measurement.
{"formula": "YbNiO3", "space_group": "P2_1/c", "property": "band gap and magnetic moments under pressure", "method": {"name": "r²SCAN+U (U = 2.4 eV on Ni), from cells of slightly less and more volume with the shape and atoms relaxed, at 0 K", "program": "dft", "known_error": "In our tests of r²SCAN on nine mostly stiff crystals without moments, the gap's dE/d ln V was on average 1.0 eV from the measured one and its dE/dP 7 meV per GPa, though a soft crystal's error per GPa can be many times that, and those tests say nothing of a magnet's slopes."}, "notes": ["The slopes leave out spin–orbit coupling, which can change them.", "The remaining notes are on the crystal's structure and ground state.", "r²SCAN binds trivalent Yb too weakly, by about 0.6 eV for each Yb atom beyond its usual error, and divalent YbCl₂ by 0.4, in our tests against measurement. It also puts Yb's filled 4f levels too high, which narrows the gap of a compound of divalent Yb or closes it.", "Beside the open 4f shell of trivalent Ce, Eu or Yb, the gap in r²SCAN+U usually opens at the 4f levels, and was 4 to 8 times too narrow in our tests on five oxides.", "r²SCAN+U can choose the wrong magnetic order, or give one to a crystal that really has none."], "caution": "Some of these results are doubtful; see the notes after them.", "values": {"gap_slope_with_pressure_meV_per_GPa": 2.9, "gap_slope_with_log_volume_eV": -0.57, "least_direct_gap_slope_with_log_volume_eV": -0.71, "log_moment_slope_with_log_volume": 0.8, "hydrostatic_bulk_modulus_GPa": 195}, "structure": {"cell": {"a": 5.139, "b": 5.475, "c": 8.975, "beta": 124.86}, "sites": [["Yb", "4e", 0.2269, 0.0751, 0.7491], ["Ni", "2a", 0, 0, 0], ["Ni", "2d", 0.5, 0, 0.5], ["O", "4e", 0.1451, 0.1899, 0.4459], ["O", "4e", 0.2572, 0.7035, 0.4429], ["O", "4e", 0.3666, 0.0355, 0.2561]], "relaxed_in": "r²SCAN+U (U = 2.4 eV on Ni)", "starting_structure": "a measured one from the Crystallography Open Database"}, "ground_state": {"method": "r²SCAN+U", "program": "dft", "energy_above_hull_meV_per_atom": 5, "band_gap_eV": 0.27, "band_gap_with_spin_orbit_eV": 0.27, "magnetic_order": "ferrimagnetic"}, "notes_on_the_results": {"notes": ["With 1% less and more volume (steps of 0.01 in ln V), and the shape and atoms relaxed, in the same magnetic order, the pressure changes by +2.00 and −1.90 GPa, which is a bulk modulus of 195 GPa. Each 1% of volume changes a by 0.35%, b by 0.29% and c by 0.36%, and the angles too.", "The r²SCAN+U gap changes by +5 meV when squeezed and by −6 meV when stretched, so dE/d ln V is −0.57 eV and dE/dP is 2.9 meV per GPa.", "The least direct gap changes by +6 meV when squeezed and by −8 meV when stretched, so its dE/d ln V is −0.71 eV and its dE/dP is 3.6 meV per GPa.", "The integral of the spin density's size, which is 0.47 μB per atom, changes by −0.78% when squeezed and by +0.82% when stretched, so d ln m/d ln V is 0.80.", "A slope of under 1 eV in the volume is within the method's error, so even its sign is unsure."]}, "run_times": {"this_property": ["r²SCAN+U relaxation in a fixed cell, 3 runs (20 atoms, 200 k-points, spin-polarised): from 5.2 min (3 steps) to 11 min (6 steps) on 16 vCPUs (AMD EPYC), summing to 26 min.", "r²SCAN+U relaxation in a fixed cell, 4 runs (20 atoms, 200 k-points, spin-polarised): from 4.9 min (1 step) to 17 min (6 steps) on 32 vCPUs (AMD EPYC), summing to 43 min.", "r²SCAN+U relaxation in a fixed cell, with its SCF unconverged, 4 runs (20 atoms, 200 k-points, spin-polarised): 3.4 to 3.9 min each on 16 vCPUs (AMD EPYC), summing to 14 min.", "r²SCAN+U single point with band energies, 3 runs (20 atoms, 200 k-points, bands at 203 k-points, spin-polarised): 4.2 to 5.7 min each on 16 vCPUs (AMD EPYC), summing to 15 min.", "Together these used 37 vCPU-hours."]}}